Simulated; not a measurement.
{"formula": "CH4CsN3", "space_group": "Pnma", "property": "Bader charges", "method": {"name": "r²SCAN+rVV10, with Bader's analysis of the density", "program": "our DFT code", "known_error": "In our tests on over 100 crystals, our DFT code's and VASP's mean charges of an element differed by 0.01 e in the median, and by about 0.3 e at most, in perchlorates, where our DFT code's match a calculation with all the electrons."}, "notes": ["Sites are numbered by element in the order of the structure's list, and are given only where an element's atoms differ by 0.05 e or more.", "A Bader charge is not an oxidation state: in a salt it's usually smaller, and in an alloy it also counts how the atoms share the space.", "Our own script averages the atoms' charges, and gives any maximum of the density on a bond between two like atoms of a non-metal or metalloid to those atoms.", "The remaining notes are on the crystal's structure and ground state.", "The gap in r²SCAN+rVV10 is typically 20 to 30% too narrow, by our tests."], "structure": {"cell": {"a": 7.042, "b": 7.17, "c": 7.748}, "sites": [["Cs", "4c", 0.0167, 0.25, 0.0787], ["C", "4c", 0.1225, 0.25, 0.6307], ["N", "4c", -0.0128, 0.25, 0.5026], ["N", "8d", 0.1805, 0.0813, 0.6834], ["H", "8d", 0.0598, 0.6277, 0.5501], ["H", "8d", 0.2162, 0.5997, 0.2742]], "relaxed_in": "r²SCAN+rVV10", "starting_structure": "a calculated one from the Materials Project"}, "values": {"mean_charges_e": {"Cs": 0.84, "C": 1.58, "N": -1.35, "H": 0.4}, "charges_of_unlike_sites_e": {"N1": -1.38, "N2": -1.33, "H1": 0.47, "H2": 0.34}, "mean_basin_volumes_Å3": {"Cs": 33.0, "C": 4.5, "N": 15.9, "H": 3.2}}, "ground_state": {"method": "r²SCAN+rVV10", "program": "our DFT code", "energy_above_hull_meV_per_atom": 0, "magnetic_order": "none"}, "run_times": {"this_property": ["Our DFT code, r²SCAN+rVV10 single point with Bader charges (36 atoms, 96 k-points): 16 s on 16 vCPUs (AMD EPYC)."]}}